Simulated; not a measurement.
{"formula": "AgGe2BO6", "space_group": "C2/c", "property": "Seebeck coefficient against doping and temperature", "of": {"carriers": "holes"}, "method": {"name": "Boltzmann equation at a constant relaxation time, on r²SCAN's bands with spin–orbit coupling", "program": "The DFT code and BoltzTraP2 26.3.1", "known_error": "In our only tests with gaps over 1 eV in r²SCAN, on three oxides and TiCoSb, whose gaps reach 2.2 eV, it fell short of all 14 measured coefficients, typically by a third."}, "notes": ["BoltzTraP2 interpolated the bands from 135 k-points that symmetry leaves distinct, and misses further points near the edges by about 1 meV.", "Each mass is that of one parabolic band with as many holes and the same conductivity or Seebeck coefficient.", "The values without an axis are for grains of all orientations side by side. In so low a symmetry the axes are the conductivity's principal ones, which are found anew at each doping and temperature.", "While one sign of carrier conducts, the coefficient depends on how the relaxation time changes with energy, and not on its length. The second set of values has scattering in proportion to the density of states, which in doped crystals missed measurements by more, nearly always falling short, and sometimes had the wrong sign.", "Doping only moves the Fermi level in the static crystal's bands, which is crude at 10²¹ per cm³. Phonon drag and polarons are left out, and whether the crystal can be so doped or so heated isn't calculated.", "The remaining notes are on the crystal's structure and ground state.", "r²SCAN puts Cu's and Ag's filled d levels too high, so such a compound's gap is typically 0.8 to 1.5 eV too narrow, and can close."], "caution": "Some of these results are doubtful; see the notes after them.", "structure": {"cell": {"a": 10.079, "b": 10.261, "c": 5.72, "beta": 121.53}, "sites": [["Ag", "4e", 0, 0.1352, 0.25], ["Ge", "8f", 0.1961, 0.4148, 0.0694], ["B", "4e", 0, 0.8028, 0.25], ["O", "8f", 0.0916, 0.2707, 0.0045], ["O", "8f", 0.1039, 0.111, 0.7063], ["O", "8f", 0.1477, 0.4788, 0.7518]], "relaxed_in": "r²SCAN", "starting_structure": "a calculated one from the Alexandria database"}, "values": {"net_doping_per_cm3": [1e+18, 1e+19, 1e+20, 1e+21], "seebeck_coefficient_microvolt_per_K": {"300 K": [812, 614, 415, 214], "600 K": [842, 644, 445, 244], "900 K": [851, 652, 454, 252]}, "seebeck_coefficient_with_scattering_by_density_of_states_microvolt_per_K": {"300 K": [844, 646, 448, 253], "600 K": [883, 685, 486, 286], "900 K": [884, 685, 486, 285]}, "seebeck_coefficient_by_axis_microvolt_per_K": {"best conducting": {"300 K": [827, 628, 430, 230], "600 K": [858, 659, 460, 260], "900 K": [861, 663, 464, 262]}, "second": {"300 K": [796, 597, 398, 194], "600 K": [814, 616, 417, 214], "900 K": [826, 628, 429, 226]}, "third": {"300 K": [792, 593, 394, 192], "600 K": [827, 629, 430, 230], "900 K": [844, 646, 447, 246]}}, "conductivity_over_relaxation_time_1e18_per_ohm_m_s": {"300 K": [0.0012, 0.012, 0.12, 1.1], "600 K": [0.00083, 0.0083, 0.083, 0.79], "900 K": [0.00066, 0.0066, 0.066, 0.63]}, "conductivity_over_relaxation_time_by_axis_1e18_per_ohm_m_s": {"best conducting": {"300 K": [0.002, 0.02, 0.2, 1.9], "600 K": [0.0015, 0.015, 0.15, 1.5], "900 K": [0.0013, 0.013, 0.13, 1.3]}, "second": {"300 K": [0.0012, 0.012, 0.12, 1.1], "600 K": [0.00069, 0.0069, 0.069, 0.64], "900 K": [0.00048, 0.0048, 0.048, 0.45]}, "third": {"300 K": [0.00046, 0.0046, 0.045, 0.41], "600 K": [0.00026, 0.0026, 0.026, 0.25], "900 K": [0.0002, 0.002, 0.02, 0.19]}}, "fermi_level_below_the_valence_band_top_eV": {"300 K": [-0.21, -0.15, -0.09, -0.03], "600 K": [-0.45, -0.33, -0.21, -0.08], "900 K": [-0.69, -0.51, -0.33, -0.15]}, "conductivity_mass_in_electron_masses": {"300 K": [23, 23, 23, 25], "600 K": [34, 34, 34, 36], "900 K": [43, 43, 43, 44]}, "seebeck_mass_in_electron_masses": {"300 K": [12, 12, 12, 11], "600 K": [7.5, 7.5, 7.4, 7.0], "900 K": [5.3, 5.3, 5.3, 5.0]}, "highest_power_factor_over_relaxation_time_1e10_W_per_m_K2_s": {"300 K": 5.2, "600 K": 4.7, "900 K": 4.0}, "doping_at_that_power_factor_per_cm3": {"300 K": 1e+21, "600 K": 1e+21, "900 K": 1e+21}, "seebeck_coefficient_at_that_power_factor_microvolt_per_K": {"300 K": 214, "600 K": 244, "900 K": 252}, "gap_of_these_bands_eV": 2.2}, "ground_state": {"method": "r²SCAN", "program": "dft", "energy_above_hull_meV_per_atom": 60, "magnetic_order": "none"}, "notes_on_the_results": {"notes": ["The holes are so heavy that they may hop rather than move in bands, which the calculation assumes.", "The bands have a gap of 2.20 eV, against a gap of 2.24 eV without spin–orbit coupling.", "Within 0.3 eV of their top, the valence bands have maxima at a point near k = (0.02, 0.48, 0.19) (2 valleys), at the zone-boundary point k = (1, 0, −0.5) (one valley) and at the zone-boundary point k = (1, 0, −0.5) (one valley, 0.01 eV lower). Here k is in the reciprocal axes of the conventional cell. Valleys with a barrier of under 15 meV between them count as one.", "The highest power factor is sought among the dopings of 10¹⁷ to 10²¹ per cm³ that give the coefficient the carriers' own sign, and leave the Fermi level within 0.5 eV of the gap. At 300, 600 and 900 K it is still rising at one of those limits."]}, "run_times": {"this_property": ["r²SCAN+SOC single point with band energies, 3 runs (20 atoms, 36 k-points): from 30 s (bands at 42 k-points) to 62 s (bands at 82 k-points) on 16 vCPUs (Intel Xeon), summing to 2.1 min.", "BoltzTraP2, band interpolation and Boltzmann transport (20 atoms, 8 bands, 135 irreducible k-points): 4 s on 4 vCPUs (AMD EPYC).", "BoltzTraP2, band interpolation and search for valleys (20 atoms, 8 bands, 135 irreducible k-points): 3 s on 4 vCPUs (AMD EPYC).", "Together these used 35 vCPU-minutes."]}}